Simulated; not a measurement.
{"series": "W in place of Ir at the grain boundaries of IrAl (CsCl type)", "what_changes": "the boundary", "about": "These values are gathered from the members' own records, and the series may have further members that aren't given here. A pair of members is compared in the methods that have both. The methods disagree on it if two put it in opposite orders, each by more than any stated margin, and it's otherwise too close to tell if one is within that margin. Signs are counted likewise. A percentage is null where the mean size is within the margin. Agreement between methods doesn't show that they're right.", "quantities": [{"quantity": "segregation energy, in eV: the guest's lowest form at the boundary less its lowest in the bulk, so negative where it's bound", "methods_and_checks": ["r²SCAN relaxations, from a learned potential's search, with the other methods as single points on those structures, scaled to their own lattices. They're at 0 K, with one guest in a small periodic cell. A guest is kept to its named sort of site, in the bulk too, though it may prefer another. In our tests on 6 cases in conducting compounds, twice the area moved the lowest segregation energy by 0.03 eV on average (3% of the mean size, and at most 0.05 eV), and the change in the work of separation by 0.02 eV on average (2% of the mean size, and at most 0.03 eV). Harder searches on other potentials found a form over 0.05 eV lower, in the bulk or at the boundary, in 1 of 20 random cases, and on the faces in 1 of 20. The wider cells were of NiAl, RuAl and TiN, the searches were in those, ZrN and TaN, and neither had a silicide or an antisite. The perfect crystal's energy, from which a segregation energy counts, is corrected to a cell of 432 sites, by r²SCAN's change there, in every method. Too few measurements could be compared to pass or fail our segregation energies in conducting compounds. Against the only one, a loosely measured free energy in NiAl, r²SCAN bound the guest too strongly, by 438% of the measured size."], "members": [{"member": "Σ3 (112)[1-10] symmetric tilt boundary", "r²SCAN": -0.13, "PBEsol": -0.14, "RPBE": -0.12}, {"member": "Σ5 (310)[001] symmetric tilt boundary", "r²SCAN": -0.42, "PBEsol": -0.35, "RPBE": -0.33}, {"member": "Σ3 (111)[1-10] symmetric tilt boundary", "r²SCAN": 0.49, "PBEsol": 0.43, "RPBE": 0.38}], "agreement": {"margin": 0.05, "all methods": {"on_each_member's_sign": {"agree": 3, "disagree": 0}, "on_each_pair's_order": {"agree": 3, "disagree": 0}}, "PBEsol against r²SCAN": {"on_each_member's_sign": {"agree": 3, "disagree": 0}, "on_each_pair's_order": {"agree": 3, "disagree": 0}, "mean_difference": 0.0, "mean_absolute_difference_as_percent_of_the_mean_size": 13.5, "mean_absolute_difference_in_changes_between_members_as_percent_of_their_mean_size": 14.3}, "RPBE against r²SCAN": {"on_each_member's_sign": {"agree": 3, "disagree": 0}, "on_each_pair's_order": {"agree": 3, "disagree": 0}, "mean_difference": -0.00333, "mean_absolute_difference_as_percent_of_the_mean_size": 20.2, "mean_absolute_difference_in_changes_between_members_as_percent_of_their_mean_size": 22.0}}}, {"quantity": "change in the ideal work of separation, in eV for each guest, when the boundary is parted into two free faces, with the guest in its lowest form on or just under either face", "methods_and_checks": ["r²SCAN relaxations, from a learned potential's search, with the other methods as single points on those structures, scaled to their own lattices. They're at 0 K, with one guest in a small periodic cell. A guest is kept to its named sort of site, in the bulk too, though it may prefer another. In our tests on 6 cases in conducting compounds, twice the area moved the lowest segregation energy by 0.03 eV on average (3% of the mean size, and at most 0.05 eV), and the change in the work of separation by 0.02 eV on average (2% of the mean size, and at most 0.03 eV). Harder searches on other potentials found a form over 0.05 eV lower, in the bulk or at the boundary, in 1 of 20 random cases, and on the faces in 1 of 20. The wider cells were of NiAl, RuAl and TiN, the searches were in those, ZrN and TaN, and neither had a silicide or an antisite. Too few measurements could be compared to pass or fail our changes to cohesion in conducting compounds. r²SCAN had the right sign for 0 of 2 guests that mechanical tests find to strengthen NiAl's boundaries, or for 2 of 2 with the guest left where the cut finds it. No other compound was checked."], "members": [{"member": "Σ3 (112)[1-10] symmetric tilt boundary", "r²SCAN": 0.44, "PBEsol": 0.4, "RPBE": 0.43}, {"member": "Σ5 (310)[001] symmetric tilt boundary", "r²SCAN": 0.6, "PBEsol": 0.53, "RPBE": 0.55}, {"member": "Σ3 (111)[1-10] symmetric tilt boundary", "note": "So its faces are metastable, and the value of a guest that disturbs them is unsure by up to about 0.3 eV.", "r²SCAN": -1.18, "PBEsol": -1.19, "RPBE": -1.12}], "agreement": {"margin": 0.05, "all methods": {"on_each_member's_sign": {"agree": 3, "disagree": 0}, "on_each_pair's_order": {"agree": 3, "disagree": 0}}, "PBEsol against r²SCAN": {"on_each_member's_sign": {"agree": 3, "disagree": 0}, "on_each_pair's_order": {"agree": 3, "disagree": 0}, "mean_difference": -0.04, "mean_absolute_difference_as_percent_of_the_mean_size": 5.4, "mean_absolute_difference_in_changes_between_members_as_percent_of_their_mean_size": 3.4}, "RPBE against r²SCAN": {"on_each_member's_sign": {"agree": 3, "disagree": 0}, "on_each_pair's_order": {"agree": 3, "disagree": 0}, "mean_difference": 0.0, "mean_absolute_difference_as_percent_of_the_mean_size": 5.4, "mean_absolute_difference_in_changes_between_members_as_percent_of_their_mean_size": 6.2}}}]}